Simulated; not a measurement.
{"formula": "Hf2ZnAl2", "space_group": "C2/m", "property": "Bader charges", "method": {"name": "r²SCAN, with Bader's analysis of the density", "program": "our DFT code", "known_error": "In our tests on over 100 crystals, our DFT code's and VASP's mean charges of an element differed by 0.01 e in the median, and by about 0.3 e at most, in perchlorates, where our DFT code's match a calculation with all the electrons."}, "notes": ["Sites are numbered by element in the order of the structure's list, and are given only where an element's atoms differ by 0.05 e or more.", "A Bader charge is not an oxidation state: in a salt it's usually smaller, and in an alloy it also counts how the atoms share the space.", "Our own script averages the atoms' charges, and gives any maximum of the density on a bond between two like atoms of a non-metal or metalloid to those atoms.", "Electrons between the atoms, as in an electride, count as an atom's unless the density has a maximum there.", "The values leave out spin–orbit coupling."], "caution": "The crystal's structure or ground state is in some doubt; see the notes after the results.", "structure": {"cell": {"a": 10.017, "b": 4.083, "c": 9.684, "beta": 115.45}, "sites": [["Hf", "4i", 0.0036, 0, 0.3274], ["Hf", "4i", 0.1803, 0, 0.1001], ["Zn", "4i", 0.2851, 0, 0.6704], ["Al", "4i", 0.3557, 0, 0.4338], ["Al", "4i", 0.4663, 0, 0.1135]], "relaxed_in": "r²SCAN", "starting_structure": "a calculated one from the Alexandria database"}, "values": {"mean_charges_e": {"Hf": 1.17, "Zn": -1.88, "Al": -0.23}, "charges_of_unlike_sites_e": {"Hf1": 1.2, "Hf2": 1.15, "Al1": 0.29, "Al2": -0.76}, "mean_basin_volumes_Å3": {"Hf": 17.0, "Zn": 22.0, "Al": 16.7}}, "ground_state": {"method": "r²SCAN", "program": "our DFT code", "energy_above_hull_meV_per_atom": 71, "magnetic_order": "none"}, "notes_on_the_results": {"notes": ["The remaining notes are on the crystal's structure and ground state.", "The crystal's relaxation moved far from the starting structure."]}, "run_times": {"this_property": ["Our DFT code, r²SCAN single point with Bader charges (10 atoms, 540 k-points): 18 s on 16 vCPUs (AMD EPYC)."]}}